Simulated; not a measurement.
{"formula": "Na3Li3V2F12", "space_group": "R-3c", "property": "Bader charges", "method": {"name": "r²SCAN+U (U = 1 eV on V), with Bader's analysis of the density", "program": "our DFT code", "known_error": "In our tests on over 100 crystals, our DFT code's and VASP's mean charges of an element differed by 0.01 e in the median, and by about 0.3 e at most, in perchlorates, where our DFT code's match a calculation with all the electrons."}, "notes": ["A Bader charge is not an oxidation state: in a salt it's usually smaller, and in an alloy it also counts how the atoms share the space.", "Our own script averages the atoms' charges, and gives any maximum of the density on a bond between two like atoms of a non-metal or metalloid to those atoms.", "The remaining notes are on the crystal's structure and ground state.", "In our tests on five chlorides and bromides, the gap in r²SCAN with a U was up to 1.5 eV too narrow. We have tested no fluoride, whose gap may be several eV too narrow.", "r²SCAN+U can choose the wrong magnetic order, or give one to a crystal that really has none.", "With a U, an order of the d orbitals can distort a crystal far more than it really does."], "caution": "The crystal's structure or ground state is in some doubt; see the notes after the results.", "values": {"mean_charges_e": {"Na": 0.91, "Li": 0.91, "V": 2.12, "F": -0.81}, "mean_basin_volumes_Å3": {"Na": 8.2, "Li": 2.9, "V": 7.7, "F": 15.4}}, "structure": {"cell": {"a": 17.412, "c": 10.673}, "sites": [["Na", "18e", 0.1249, 0, 0.25], ["Na", "18e", 0.6238, 0, 0.25], ["Li", "36f", 0.0418, 0.2083, 0.5835], ["V", "6b", 0, 0, 0], ["V", "18d", 0.5, 0, 0], ["F", "36f", 0.0049, 0.0908, 0.6113], ["F", "36f", 0.0421, 0.2811, 0.8773], ["F", "36f", 0.0624, 0.2411, 0.4178], ["F", "36f", 0.0712, 0.5251, 0.8485]], "relaxed_in": "r²SCAN+U (U = 1 eV on V)", "starting_structure": "a calculated one from the Materials Project"}, "ground_state": {"method": "r²SCAN+U", "program": "our DFT code", "energy_above_hull_meV_per_atom": 0, "magnetic_order": "ferromagnetic", "kind_of_order_is_decided_in_this_method": false}, "notes_on_the_results": {"notes": ["The remaining notes are on the crystal's structure and ground state.", "The crystal's structure is within 0.1 Å of space group Ia-3d.", "The crystal's relaxation began in space group Ia-3d with 80 atoms in the primitive cell, and didn't keep that symmetry.", "The magnetic order is undecided, since the lowest states are too close to rank with confidence."]}, "run_times": {"this_property": ["Our DFT code, r²SCAN+U single point with Bader charges (80 atoms, 48 k-points, spin-polarised): 11 min on 16 vCPUs (Intel Xeon)."]}}